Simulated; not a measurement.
{"formula": "C26H34N4", "space_group": "P-1", "property": "Bader charges", "method": {"name": "r²SCAN+rVV10, with Bader's analysis of the density", "program": "our DFT code", "known_error": "In our tests on over 100 crystals, our DFT code's and VASP's mean charges of an element differed by 0.01 e in the median, and by about 0.3 e at most, in perchlorates, where our DFT code's match a calculation with all the electrons."}, "notes": ["Sites are numbered by element in the order of the structure's list, and are given only where an element's atoms differ by 0.05 e or more.", "A Bader charge is not an oxidation state: in a salt it's usually smaller, and in an alloy it also counts how the atoms share the space.", "Our own script averages the atoms' charges, and gives any maximum of the density on a bond between two like atoms of a non-metal or metalloid to those atoms."], "caution": "The crystal's structure or ground state is in some doubt; see the notes after the results.", "values": {"mean_charges_e": {"C": 0.15, "H": 0.02, "N": -1.08}, "charges_of_unlike_sites_e": {"C1": 0.35, "C2": 0.35, "C3": -0.01, "C4": 0.34, "C5": -0.01, "C6": 0.35, "C7": -0.01, "C8": 0.35, "C9": -0.05, "C10": 0.33, "C11": -0.04, "C12": -0.03, "C13": -0.04, "H1": 0.02, "H2": 0.02, "H3": -0.02, "H4": 0.02, "H5": 0.02, "H6": -0.01, "H7": 0.03, "H8": 0.04, "H9": 0.02, "H10": 0.01, "H11": 0.04, "H12": -0.01, "H13": 0.02, "H14": -0.02, "H15": 0.04, "H16": 0.05, "H17": 0.0}, "mean_basin_volumes_Å3": {"C": 9.0, "H": 6.4, "N": 11.7}}, "structure": {"cell": {"a": 5.193, "b": 8.115, "c": 12.139, "alpha": 79.33, "beta": 88.1, "gamma": 89.44}, "sites": [["C", "2i", 0.0079, 0.0906, 0.2235], ["C", "2i", 0.0444, 0.6134, 0.8101], ["C", "2i", 0.0632, 0.3779, 0.4319], ["C", "2i", 0.1285, 0.2437, 0.3646], ["C", "2i", 0.1428, 0.649, 0.4886], ["C", "2i", 0.1776, 0.9212, 0.8684], ["C", "2i", 0.2065, 0.5268, 0.4193], ["C", "2i", 0.2307, 0.6249, 0.9015], ["C", "2i", 0.2924, 0.798, 0.4734], ["C", "2i", 0.351, 0.7793, 0.0411], ["C", "2i", 0.4147, 0.5638, 0.3392], ["C", "2i", 0.4521, 0.2892, 0.6746], ["C", "2i", 0.4859, 0.8299, 0.3934], ["H", "2i", 0.0008, 0.0235, 0.7124], ["H", "2i", 0.091, 0.5053, 0.7712], ["H", "2i", 0.1518, 0.4057, 0.1517], ["H", "2i", 0.1269, 0.0282, 0.9082], ["H", "2i", 0.1245, 0.1216, 0.4205], ["H", "2i", 0.207, 0.1, 0.1875], ["H", "2i", 0.2201, 0.5104, 0.9653], ["H", "2i", 0.2519, 0.8869, 0.5279], ["H", "2i", 0.3358, 0.6673, 0.1063], ["H", "2i", 0.3272, 0.2574, 0.3299], ["H", "2i", 0.2964, 0.2643, 0.7373], ["H", "2i", 0.3741, 0.9432, 0.8307], ["H", "2i", 0.3059, 0.8883, 0.0793], ["H", "2i", 0.4298, 0.6345, 0.8653], ["H", "2i", 0.4088, 0.053, 0.6185], ["H", "2i", 0.4693, 0.4728, 0.2879], ["H", "2i", 0.4471, 0.2094, 0.9913], ["N", "2i", 0.0537, 0.7651, 0.7242], ["N", "2i", 0.1705, 0.7689, 0.9538]], "relaxed_in": "r²SCAN+rVV10", "starting_structure": "a measured one from the Crystallography Open Database"}, "ground_state": {"method": "r²SCAN+rVV10", "program": "our DFT code", "energy_above_hull_meV_per_atom": 144, "magnetic_order": "none"}, "notes_on_the_results": {"notes": ["The remaining notes are on the crystal's structure and ground state.", "Its volume ends 5% smaller than in the measured structure from which it began. The calculation leaves out thermal and zero-point expansion.", "In our tests on crystals of molecules, so narrow a gap in r²SCAN+rVV10 was typically 25 to 40% narrower than HSE06's, which may itself be too narrow."]}, "run_times": {"this_property": ["Our DFT code, r²SCAN+rVV10 single point with Bader charges (64 atoms, 84 k-points): 40 s on 16 vCPUs (AMD EPYC)."]}}